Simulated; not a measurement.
{"formula": "C15H14N2OS2", "space_group": "P-1", "property": "relaxed structure and formation energy", "method": {"name": "r²SCAN+rVV10", "program": "dft", "known_error": "On molecular and organic crystals with hydrogen in our tests, none with a Hubbard U, it put 14 formation energies 0.1 eV per atom below their measured enthalpies, and made volumes 5% too small, on average. Its competing phases and elements may have used any of our builds. Put on one zero, their energies agreed within 0.13 meV per atom in nine of ten, but about one magnetic run in fifty ended in another state."}, "notes": ["The hull is built from a list of measured and predicted phases of these elements, in the same method. Most of those were relaxed by a learned potential and then loosely by DFT, which in a few left the potential's cell as it was.", "The formation energy leaves out zero-point energy, which matters with so much hydrogen, and in our tests those of compounds rich in N–H bonds lay 0.06 to 0.19 eV per atom below their measured enthalpies.", "The cohesive energy is relative to free atoms, and not to free molecules.", "An organic compound can lie far above the hull and still keep, since its bonds change only over high barriers.", "The groups are judged by their atoms' distances, and leave out bonds to metals.", "A label such as C1 counts that element's sites, in the structure's order.", "The formation energy is relative to graphite, H₂ molecules, O₂ molecules, N₂ molecules and orthorhombic S₈.", "Our list of phases has no other structure of this formula, so none was compared.", "In a crystal of molecules, the gap in r²SCAN+rVV10 was typically 35 to 45% narrower than by G₀W₀ in our tests."], "values": {"formation_energy_eV_per_atom": -0.081, "energy_above_hull_meV_per_atom": 176, "cohesive_energy_eV_per_atom": 4.99, "band_gap_eV": 2.22, "gap_is_direct": false, "least_direct_gap_eV": 2.23, "density_g_per_cm3": 1.44, "volume_Å3_per_atom": 10.24, "magnetic_order": "none", "covalent_groups_of_non_metals_per_formula_unit": {"C15H14N2OS2": 1}, "dimensions_of_bonding": 0, "is_polar": false, "nearest_neighbours_Å": {"H–N": 1.02, "C–H": 1.08, "C–O": 1.23, "C–N": 1.34, "C–C": 1.38, "C–S": 1.68}, "neighbours": {"C1, C2, C3, C4, C5, C9, C11, C12 and C13": "1 H at 1.08 to 1.09 Å and 2 C at 1.38 to 1.40 Å (C–C–C 120 to 121°)", "C6": "2 C at 1.40 Å (119° apart) and 1 S at 1.75 Å", "C7": "3 C (2 at 1.40 and 1 at 1.48 Å)", "C8": "3 H at 1.09 Å and 1 S at 1.80 Å", "C10": "2 C at 1.39 Å and 1 N at 1.42 Å", "C14": "1 O at 1.23 Å, 1 N at 1.38 Å and 1 C at 1.48 Å", "C15": "2 N at 1.34 and 1.38 Å (116° apart) and 1 S at 1.68 Å", "H1, H2, H3, H4, H5, H6, H7, H8, H9, H10, H11 and H13": "1 C at 1.08 to 1.09 Å", "H12": "1 N at 1.02 Å, facing 1 S at 2.37 Å (N–H···S 167°)", "H14": "1 N at 1.03 Å, facing 1 O at 1.77 Å (N–H···O 137°)", "O": "1 C at 1.23 Å", "N1 and N2": "1 H at 1.02 to 1.03 Å and 2 C at 1.34 to 1.42 Å (C–N–C 126 to 128°)", "S1": "2 C at 1.75 and 1.80 Å (103° apart)", "S2": "1 C at 1.68 Å"}, "lowest_mixture_of_other_formulas": [{"formula": "C", "share_of_atoms": 0.412}, {"formula": "(NH4)2S", "space_group": "Fm-3m", "share_of_atoms": 0.243, "formation_energy_eV_per_atom": -0.377, "structure_is_from": "OQMD"}, {"formula": "CH4", "space_group": "I-43m", "share_of_atoms": 0.147, "formation_energy_eV_per_atom": -0.258, "structure_is_from": "the Materials Project"}, {"formula": "(NH4)2S5", "space_group": "P2_1/c", "share_of_atoms": 0.11, "formation_energy_eV_per_atom": -0.3, "structure_is_from": "the Materials Project"}, {"formula": "H2O", "space_group": "R-3", "share_of_atoms": 0.088, "formation_energy_eV_per_atom": -1.067, "structure_is_from": "the Materials Project"}], "energy_above_that_mixture_meV_per_atom": 176}, "structure": {"cell": {"a": 5.794, "b": 9.259, "c": 13.062, "alpha": 95.84, "beta": 91.79, "gamma": 91.66}, "sites": [["C", "2i", 0.0115, 0.2516, 0.0981], ["C", "2i", 0.0382, 0.0864, 0.7165], ["C", "2i", 0.0689, 0.5465, 0.1648], ["C", "2i", 0.1107, 0.5338, 0.7989], ["C", "2i", 0.1029, 0.8108, 0.4684], ["C", "2i", 0.1176, 0.2267, 0.5739], ["C", "2i", 0.1407, 0.6816, 0.8323], ["C", "2i", 0.1646, 0.3845, 0.4045], ["C", "2i", 0.1862, 0.1744, 0.667], ["C", "2i", 0.1823, 0.95, 0.3259], ["C", "2i", 0.1917, 0.3326, 0.062], ["C", "2i", 0.2204, 0.4796, 0.0955], ["C", "2i", 0.2504, 0.8985, 0.418], ["C", "2i", 0.3242, 0.7638, 0.7848], ["C", "2i", 0.4145, 0.0184, 0.1833], ["H", "2i", 0.0054, 0.8638, 0.9263], ["H", "2i", 0.0073, 0.4418, 0.4235], ["H", "2i", 0.0915, 0.049, 0.7891], ["H", "2i", 0.0921, 0.6612, 0.1898], ["H", "2i", 0.1217, 0.289, 0.3507], ["H", "2i", 0.1639, 0.7711, 0.5391], ["H", "2i", 0.2279, 0.4843, 0.7435], ["H", "2i", 0.2842, 0.4554, 0.3687], ["H", "2i", 0.3087, 0.28, 0.0078], ["H", "2i", 0.356, 0.2044, 0.7015], ["H", "2i", 0.3605, 0.5436, 0.0675], ["H", "2i", 0.3842, 0.8974, 0.9213], ["H", "2i", 0.4236, 0.9237, 0.4495], ["H", "2i", 0.4208, 0.1276, 0.3231], ["O", "2i", 0.382, 0.729, 0.6961], ["N", "2i", 0.3397, 0.0413, 0.2792], ["N", "2i", 0.4229, 0.8822, 0.845], ["S", "2i", 0.3184, 0.3366, 0.5171], ["S", "2i", 0.3293, 0.8777, 0.0981]], "relaxed_in": "r²SCAN+rVV10", "before_relaxation": {"source": "a measured one from the Crystallography Open Database", "space_group": "P-1", "cell": {"a": 5.913, "b": 9.583, "c": 13.315, "alpha": 96.73, "beta": 91.53, "gamma": 94.5}, "sites": [["C", "2i", 0.0192, 0.25, 0.1013], ["C", "2i", 0.0303, 0.0934, 0.7199], ["C", "2i", 0.0806, 0.5357, 0.1656], ["C", "2i", 0.0945, 0.5454, 0.7976], ["C", "2i", 0.0998, 0.8155, 0.4615], ["C", "2i", 0.1161, 0.224, 0.5793], ["C", "2i", 0.1268, 0.689, 0.8306], ["C", "2i", 0.1792, 0.3752, 0.4129], ["C", "2i", 0.1798, 0.1784, 0.6707], ["C", "2i", 0.1853, 0.9454, 0.3213], ["C", "2i", 0.1955, 0.3322, 0.0655], ["C", "2i", 0.2246, 0.4745, 0.0979], ["C", "2i", 0.2493, 0.8996, 0.4114], ["C", "2i", 0.3113, 0.7717, 0.7841], ["C", "2i", 0.4205, 0.0138, 0.1822], ["H", "2i", 0.0007, 0.8462, 0.9205], ["H", "2i", 0.0482, 0.4235, 0.4326], ["H", "2i", 0.0751, 0.0624, 0.7804], ["H", "2i", 0.1007, 0.632, 0.1867], ["H", "2i", 0.1327, 0.2911, 0.3684], ["H", "2i", 0.1448, 0.7857, 0.5224], ["H", "2i", 0.1906, 0.5041, 0.7508], ["H", "2i", 0.2801, 0.4357, 0.3787], ["H", "2i", 0.2941, 0.2913, 0.0197], ["H", "2i", 0.3244, 0.2054, 0.699], ["H", "2i", 0.343, 0.5294, 0.0737], ["H", "2i", 0.3711, 0.8995, 0.9056], ["H", "2i", 0.3949, 0.9254, 0.4389], ["H", "2i", 0.3985, 0.1125, 0.3119], ["O", "2i", 0.3658, 0.739, 0.6973], ["N", "2i", 0.3456, 0.0362, 0.2755], ["N", "2i", 0.4143, 0.8872, 0.8443], ["S", "2i", 0.3215, 0.3297, 0.5224], ["S", "2i", 0.3352, 0.876, 0.098]]}}, "measured": ["Measured at 308 K: a = 5.913 Å, b = 9.583 Å, c = 13.315 Å, α = 96.73°, β = 91.53° and γ = 94.50° (Acta Crystallographica E, 2013; COD 2237994). The relaxed volume is 6.7% smaller. In the measured cell, the relaxed fractional coordinates put every atom but H within 0.18 Å of its measured place, and every H within 0.34 Å. A measured place of H is often rough, above all where it was found with X-rays, which hardly see H and put it too near the atom that it is bonded to."], "notes_on_the_results": {"notes": ["DFT reaches this structure both by itself and after a learned potential has taken the relaxation's first steps. No distortion of lower symmetry was looked for, except any that an order of spins or orbitals brings, so the crystal may be unstable against one.", "Its volume ends 7% smaller than in the measured structure from which it began. The calculation leaves out thermal and zero-point expansion.", "The strongest bonds, judged by their lengths, form separate C₁₅H₁₄ON₂S₂ groups, and the shortest contact between those is H–H at 2.00 Å. Between atoms other than H it is C–O at 3.13 Å.", "No moments survive from a start with parallel spins.", "The band gap is indirect, from the zone-boundary point k = (0.5, −0.5, 0) to the zone-boundary point k = (0.5, 0, −0.5). The least direct gap lies at the zone-boundary point k = (0.5, 0, −0.5). Here k is in the reciprocal axes of the conventional cell."]}, "run_times": {"relaxation_and_ground_state": ["The learned potential PET-MAD, first guess at the structure, which DFT may not use (68 atoms): 33 s on 4 vCPUs (Intel Xeon).", "r²SCAN+rVV10 single point, 2 runs (68 atoms, spin-polarised): 15 s (12 k-points) and 20 s (16 k-points) on 16 vCPUs (AMD EPYC).", "r²SCAN+rVV10 relaxation, 4 runs (68 atoms): from 12 s (16 k-points, 2 steps) to 41 s (12 k-points, 14 steps) on 16 vCPUs (AMD EPYC), summing to 1.7 min.", "r²SCAN+rVV10 single point with band energies, 3 runs (68 atoms, 16 k-points): from 20 s (bands at 45 k-points) to 31 s (bands at 89 k-points) on 16 vCPUs (AMD EPYC), summing to 73 s.", "Together these used 59 vCPU-minutes."]}}